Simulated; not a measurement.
{"formula": "MgCrON", "space_group": "P4/mmm", "property": "Bader charges", "method": {"name": "r²SCAN, with Bader's analysis of the density", "program": "our DFT code", "known_error": "In our tests on over 100 crystals, our DFT code's and VASP's mean charges of an element differed by 0.01 e in the median, and by about 0.3 e at most, in perchlorates, where our DFT code's match a calculation with all the electrons."}, "notes": ["A Bader charge is not an oxidation state: in a salt it's usually smaller, and in an alloy it also counts how the atoms share the space.", "Our own script averages the atoms' charges, and gives any maximum of the density on a bond between two like atoms of a non-metal or metalloid to those atoms.", "Electrons between the atoms, as in an electride, count as an atom's unless the density has a maximum there.", "The remaining notes are on the crystal's structure and ground state.", "r²SCAN can give a metal moments that are too large, or that the real one lacks, and can choose the wrong order."], "caution": "The crystal's structure or ground state is in some doubt; see the notes after the results.", "values": {"mean_charges_e": {"Mg": 1.72, "Cr": 1.66, "O": -1.44, "N": -1.94}, "mean_basin_volumes_Å3": {"Mg": 4.2, "Cr": 8.3, "O": 10.9, "N": 13.6}}, "structure": {"cell": {"a": 3.017, "c": 4.058}, "sites": [["Mg", "1a", 0, 0, 0], ["Cr", "1d", 0.5, 0.5, 0.5], ["O", "1b", 0, 0, 0.5], ["N", "1c", 0.5, 0.5, 0]], "relaxed_in": "r²SCAN", "starting_structure": "a calculated one from the Open Quantum Materials Database"}, "ground_state": {"method": "r²SCAN", "program": "our DFT code", "energy_above_hull_meV_per_atom": 419, "magnetic_order": "antiferromagnetic"}, "notes_on_the_results": {"notes": ["The remaining notes are on the crystal's structure and ground state.", "Without a U, r²SCAN may turn an insulating nitride with moments into a metal: in our tests HSE06 opened a gap of over 0.3 eV in 12 of 40 such metals."]}, "run_times": {"this_property": ["Our DFT code, r²SCAN single point with Bader charges (8 atoms, 1,152 k-points, spin-polarised): 26 s on 4 vCPUs (AMD EPYC)."]}}